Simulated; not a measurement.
{"formula": "CsRbIn2I8", "space_group": "R-3", "property": "effective masses", "method": {"name": "r²SCAN+rVV10 without spin–orbit coupling or phonons, as the bare bands' conductivity masses, averaged over each edge's carriers at 300 K", "program": "The DFT code and BoltzTraP2 26.3.1", "known_error": "We have no test on bands as narrow as its holes', whose masses depend strongly on the functional, and whose real carriers often hop as small polarons, while in our tests the electrons' masses of 12 semiconductors were 8% off HSE06's."}, "notes": ["A carrier's mass is the harmonic mean over directions.", "The distance to the next band is the least at one k-point, among the states within 0.1 eV of the edge.", "Spin–orbit coupling on its heavy atoms can change the masses markedly.", "Spin–orbit coupling splits a degenerate valence top, and can make the holes' density-of-states mass lighter.", "The remaining notes are on the crystal's structure and ground state.", "The gap of a halide in r²SCAN+rVV10 is typically 25 to 35% too narrow, by our tests.", "With spin–orbit coupling a gap in r²SCAN+rVV10 is usually too narrow, so it needn't be nearer the real one than the gap without."], "values": {"electron_mass_mₑ": 0.67, "electron_masses_by_direction_mₑ": {"in the ab plane": 0.52, "along c": 1.7}, "electron_density_of_states_mass_mₑ": 0.66, "effective_density_of_conduction_states_at_300_K_per_cm3": 1.4e+19, "conduction_bottom_at": "Γ", "distance_to_the_next_conduction_band_eV": 0.27, "hole_mass_mₑ": 4.4, "hole_masses_by_direction_mₑ": {"in the ab plane": 4.5, "along c": 4.3}, "hole_density_of_states_mass_mₑ": 6.7, "effective_density_of_valence_states_at_300_K_per_cm3": 4.4e+20, "valence_top_at": "Γ", "distance_to_the_next_valence_band_eV": 0.0}, "structure": {"cell": {"a": 7.852, "c": 32.203}, "sites": [["Cs", "3a", 0, 0, 0], ["Rb", "3b", 0, 0, 0.5], ["In", "6c", 0, 0, 0.2577], ["I", "6c", 0, 0, 0.3421], ["I", "18f", 0.0223, 0.3962, 0.5629]], "relaxed_in": "r²SCAN+rVV10", "starting_structure": "a calculated one from the Alexandria database"}, "ground_state": {"method": "r²SCAN+rVV10", "program": "dft", "energy_above_hull_meV_per_atom": 18, "magnetic_order": "none"}, "notes_on_the_results": {"notes": ["Two bands meet at the valence top, to within 5 meV."]}, "run_times": {"this_property": ["r²SCAN+rVV10 single point with band energies, 5 runs (12 atoms, 25 k-points): from 6 s (bands at 20 k-points) to 67 s (bands at 250 k-points) on 16 vCPUs, summing to 2.8 min.", "BoltzTraP2, band interpolation and Boltzmann transport (12 atoms, 10 bands, 398 irreducible k-points): 4 s on 4 vCPUs (AMD EPYC).", "Together these used 46 vCPU-minutes."]}}